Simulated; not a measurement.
{"formula": "Mg3Ni6Si2", "space_group": "Im-3m", "property": "optical response and colour of a metal", "method": {"name": "r²SCAN", "program": "dft", "known_error": "In our tests on 21 metals, its reflectance near 633 nm missed the measured one by 4 percentage points in the median, but by 19 to 28 in copper, TiN and AuAl₂, and in an earlier test by 38 in VN."}, "notes": ["The spectrum is that of independent particles, without local fields or spin–orbit coupling. The free electrons' damping isn't calculated, but taken as 0.1 eV. The transitions between bands are smeared by 0.1 eV, and their lifetimes, which would smooth peaks and dips, are left out.", "A reflectance is a flat surface's at normal incidence, and the colour is that of its mirror reflection in daylight. They and ε are means over polarisations. The film is free-standing and has that mean ε, and the sunlight is AM1.5G. The sphere is far smaller than the wavelength, and a value for a range is a mean over photon energy.", "The lowest plasmon is taken as the first energy at which ε₁ rises through zero with an ε₂ under 2, or under 5 if that zero is sharp. The strongest peak of energy loss can lie far higher. Over 8 eV ε₁ often grazes zero, so the plasmon can be many eV wide, and another zero could have counted. Its energy hasn't been tested against measurement."], "structure": {"cell": {"a": 8.37}, "sites": [["Mg", "12e", 0.2936, 0, 0], ["Ni", "24h", 0, 0.3261, 0.3261], ["Si", "8c", 0.25, 0.25, 0.25]], "relaxed_in": "r²SCAN", "starting_structure": "a calculated one from the Alexandria database"}, "values": {"unscreened_plasma_energy_of_free_electrons_eV": 4.08, "lowest_plasmon_eV": 17.21, "interband_onset_eV": null, "reflectance_percent": {"450 nm": 57, "550 nm": 57, "633 nm": 62, "650 nm": 62}, "permittivity_at_633_nm": {"ε1": -7.7, "ε2": 19}, "interband_ε2": {"0.5 eV": 30, "0.75 eV": 45, "1 eV": 43, "1.25 eV": 35, "1.5 eV": 26, "2 eV": 18, "3 eV": 9.2, "5 eV": 5.8}, "plasmonic_quality_−ε1/ε2_at_633_nm": 0.41, "colour_CIELAB": {"L*": 81, "a*": 2, "b*": 2, "C*": 3}, "sunlight_absorbed_by_an_opaque_piece_percent": 37, "daylight_through_a_10_nm_film_percent": 27, "absorption_of_a_small_sphere_in_water_um2_per_um3": {"400 to 700 nm": 20, "700 to 1350 nm": 4.7}, "mean_interband_ε2_from_800_to_2500_nm": 37}, "ground_state": {"method": "r²SCAN", "program": "dft", "energy_above_hull_meV_per_atom": 63, "magnetic_order": "none"}, "notes_on_the_results": {"notes": ["With the transitions between bands, the lowest plasmon lies at 17.21 eV, where the mean ε₁ rises through zero and ε₂, with the free electrons' part, is 0.77.", "Up to 8 eV, the mean ε₂ of the transitions between bands has a local peak of 47 at 0.9 eV. It is already over 1 at 0.3 eV, the lowest energy that is looked at, so no onset is given. A clear window, in which it stays under 1 just above the plasmon, is looked for only where the plasmon lies under 5 eV.", "The absorption of a small sphere of it in water has no strong, clear peak between 0.5 and 5 eV, but rises to 75 μm² per μm³ by 5 eV. The sphere's plasmon needs ε₁ near −3.5 and a small ε₂."]}, "run_times": {"this_property": ["r²SCAN single point with independent-particle optics (22 atoms, 6×6×6 k-mesh, 300 bands, k·p interpolation between the k-points): 4.0 min on 4 vCPUs (Intel Xeon)."]}}